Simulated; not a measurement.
{"formula": "FrMn2P6O18", "space_group": "C2/m", "property": "relaxed structure and formation energy", "method": {"name": "r²SCAN+U (U = 1.7 eV on Mn)", "program": "dft", "known_error": "On oxides and halides with a U in our tests, it missed measured formation enthalpies by 0.03 eV per atom and volumes by 1% on average."}, "notes": ["DFT took every step of the relaxation. No distortion of lower symmetry was looked for, except any that an order of spins or orbitals brings, so the crystal may be unstable against one.", "The values with spin–orbit coupling rest on a further run, with no atom moved and the spins started along c. All the others leave it out.", "The hull is built from a list of measured and predicted phases of these elements, in the same method. Most of those were relaxed by a learned potential and then loosely by DFT, which in a few left the potential's cell as it was.", "The energies of the metals with a U, and of O₂, F₂ and Cl₂, each have a shift that is fitted to measured formation enthalpies.", "The states at the Fermi level are averaged over about 0.1 eV.", "A label such as P1 counts that element's sites, in the structure's order.", "Our list of phases has no other structure of this formula, so none was compared.", "Nearly all the compounds of Fr from which the hull is built are copies of like elements' compounds, so a missing competing phase is likelier than usual.", "Francium has no stable isotope, so this crystal is radioactive.", "r²SCAN+U can choose the wrong magnetic order, or give one to a crystal that really has none."], "caution": "Some of these results are doubtful; see the notes after them.", "structure": {"cell": {"a": 12.827, "b": 12.914, "c": 5.195, "beta": 112.12}, "sites": [["Fr", "2a", 0, 0, 0], ["Mn", "4f", 0.25, 0.25, 0.5], ["P", "4h", 0, 0.2566, 0.5], ["P", "8j", 0.1667, 0.3836, 0.9401], ["O", "4i", 0.3688, 0, 0.146], ["O", "8j", 0.0487, 0.3311, 0.7599], ["O", "8j", 0.0929, 0.1957, 0.4644], ["O", "8j", 0.1845, 0.3695, 0.2389], ["O", "8j", 0.2431, 0.1489, 0.1578]], "relaxed_in": "r²SCAN+U (U = 1.7 eV on Mn)", "before_relaxation": {"source": "a guess, made by putting other elements into another crystal's structure, with its cell estimated from like compounds, by learned potentials and a fit to DFT's volumes", "space_group": "C2/m", "cell": {"a": 13.095, "b": 12.911, "c": 5.265, "beta": 112.35}, "sites": [["Fr", "2a", 0, 0, 0], ["Mn", "4f", 0.25, 0.25, 0.5], ["P", "4h", 0, 0.2579, 0.5], ["P", "8j", 0.1678, 0.3822, 0.938], ["O", "4i", 0.3645, 0, 0.1212], ["O", "8j", 0.0503, 0.3333, 0.7571], ["O", "8j", 0.0914, 0.1981, 0.4637], ["O", "8j", 0.1891, 0.3626, 0.2338], ["O", "8j", 0.2465, 0.1471, 0.1705]]}}, "values": {"formation_energy_eV_per_atom": -2.411, "energy_above_hull_meV_per_atom": 2, "band_gap_eV": 0.0, "states_at_fermi_level_per_eV_per_atom": 0.1, "unenhanced_sommerfeld_coefficient_mJ_per_K2_per_mol_of_atoms": 0.23, "density_g_per_cm3": 3.36, "volume_Å3_per_atom": 14.76, "magnetic_order": "antiferromagnetic", "kind_of_order_is_decided_in_this_method": false, "net_moment_μB_per_formula_unit": 0.0, "formation_energy_with_spin_orbit_eV_per_atom": -2.411, "band_gap_with_spin_orbit_eV": 0.0, "states_at_fermi_level_with_spin_orbit_per_eV_per_atom": 0.1, "dimensions_of_bonding": 3, "is_polar": false, "nearest_neighbours_Å": {"P–O": 1.49, "Mn–O": 2.02, "Fr–O": 3.39}, "neighbours": {"Fr": "8 O (4 at 3.39 and 4 at 3.49 Å)", "Mn": "6 O (2 at 2.02, 2 at 2.08 and 2 at 2.18 Å) [MnO₆ octahedron, angles 87 to 93°]", "P1 and P2": "4 O at 1.49 to 1.60 Å", "O1 and O2": "2 P at 1.58 to 1.60 Å (138 to 143° apart)", "O3 and O5": "1 P at 1.49 to 1.50 Å, 1 Mn at 2.08 to 2.18 Å (P–O–Mn 127 to 130°) and 1 Fr at 3.39 to 3.49 Å", "O4": "1 P at 1.49 Å and 1 Mn at 2.02 Å (P–O–Mn 131°)"}, "lowest_mixture_of_other_formulas": [{"formula": "Fr3Mn4P12O36", "space_group": "C2/m", "share_of_atoms": 0.679, "formation_energy_eV_per_atom": -2.445, "structure_is_by_analogy": true}, {"formula": "MnP3O9", "space_group": "Pccn", "share_of_atoms": 0.321, "formation_energy_eV_per_atom": -2.347, "structure_is_from": "the Materials Project"}], "energy_above_that_mixture_meV_per_atom": 2}, "notes_on_the_results": {"notes": ["Through its 6 O, Mn shares corners with 6 P. Through its 4 O, each P shares corners with 2 Mn and 2 P (P–O–P 138 to 143°). That count leaves out Fr.", "The formation energy is relative to bcc Fr (a calculated form, as the solid has never been made), Mn's fitted energy, black P (measured enthalpies usually start from red P or else from white P, which lies higher) and O₂'s fitted energy.", "The relaxed crystal is itself among the listed phases, one built by analogy with a form of CsMn₂P₆O₁₈.", "The magnetic order is undecided, since the lowest states are too close to rank with confidence.", "Occupations of the d shells' natural orbitals, out of 1 for each spin, with U = 1.7 eV on Mn: Mn, majority 1.00 × 3, 0.99, 0.70 and minority 0.14, 0.10, 0.04, 0.03 × 2.", "The electrons with a U may settle in several states, and this is the lowest that a search found in this cell.", "Any gap is under 0.05 eV. Its Fermi level lies about 0.2 eV above a gap of about 0.6 eV, with 2 electrons between them for every 54 atoms, and about 0.2 eV below a gap of about 3.7 eV, with 2 holes between them for every 54 atoms. A functional without exact exchange, or a high symmetry, can spread out a carrier that the real crystal traps.", "The crystal comes out as a metal with its U, which suits insulators: a U favours moments, and an order of charges or orbitals that would open a gap can be missed."]}, "run_times": {"relaxation_and_ground_state": ["r²SCAN+U single point, 24 runs (spin-polarised): from 11 s (54 atoms, 9 k-points, light settings) to 2.3 min (54 atoms, 128 k-points) on 16 vCPUs, summing to 24 min.", "r²SCAN+U search for the lowest filling of the orbitals (27 atoms, 12 k-points, spin-polarised, light settings): 32 s on 4 vCPUs (AMD EPYC).", "r²SCAN+U search for the lowest filling of the orbitals (54 atoms, 9 k-points, spin-polarised, light settings): 24 s on 16 vCPUs (Intel Xeon).", "r²SCAN+U relaxation (27 atoms, 105 k-points, spin-polarised, 12 steps): 11 min on 16 vCPUs (Intel Xeon).", "r²SCAN+U single point with band energies (54 atoms, 128 k-points, bands at 106 k-points, spin-polarised): 4.0 min on 16 vCPUs (AMD EPYC).", "r²SCAN+U single point with density of states (54 atoms, 32 k-points, 256-point k-mesh for the density of states, spin-polarised): 69 s on 16 vCPUs (AMD EPYC).", "r²SCAN+U+SOC single point with density of states (54 atoms, 32 k-points, 256-point k-mesh for the density of states): 57 min on 16 vCPUs (Intel Xeon).", "Together these used 26 vCPU-hours."]}}